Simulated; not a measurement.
{"step": "Cu(hfac)(cod)* → Cu(cod)* + hfac*", "covered_by": "hfac*, 3 in the cell, or 1.6 a nm²", "abbreviations": {"cod": "1,5-cyclooctadiene, C8H12", "hfac": "hexafluoroacetylacetonate, C5HO2F6"}, "face": "θ-CuAl₂(001)", "about": "Part of a network of reactions for the thermal atomic layer deposition of CuAl2 on itself. The slab was cut from the crystal at rev-vdW-DF2's lattice (a = 6.044, c = 4.870 Å), and is 7.1 Å thick, with its lowest 55% of atoms held and Al outermost. In rev-vdW-DF2 it had the lowest surface energy of 29 endings of 9 low-index faces that aren't polar, each in its smallest cell, at chemical potentials midway between those of the film's equilibria with its two neighbouring solids. In rev-vdW-DF2's tests of this slab with Cl, CO and an adatom, a finer k-mesh than the energies' moved an energy of adsorption by up to 0.07 eV (5.8%), a wider cell (where the site was the same) by 0.02 eV (1.8%), and more held layers by 0.10 eV (8.0%), where the percentages are of those energies' mean size. The film is taken to be this form of the crystal, though it may grow in another, or be amorphous.", "method": "Plane-wave PAW DFT in our DFT code. rev-vdW-DF2 made the structures and vibrations, from starts that learned potentials proposed, and r²SCAN+rVV10, optB88-vdW and RPBE are single points on those structures. optB88-vdW is close kin to rev-vdW-DF2, so their agreement shows little. RPBE has no dispersion, so it binds large fragments too weakly, to the slab and to each other. A star marks what is adsorbed. Energies are electronic, with no zero-point energy unless they say so. PET-MAD ran with D3 dispersion. The slab is Al80Cu30, with its lowest 60 atoms held, in a cell of 1.83 nm² by 27.5 Å, with a dipole correction. Its k-mesh is 2×2 shifted for structures and 3×3 for energies, which are extrapolated from a Gaussian smearing of 0.2 eV. Each energy had a search for lower electronic states. rev-vdW-DF2's also tested for a magnet, and the other methods have spin only where it found one. In a bond or a structure the slab's atoms are marked (s) and the layer's (l), and z is from the slab's highest atom under the layer alone. Atoms count as bonded within 1.22 times the sum of their covalent radii plus 0.1 Å, and hollows of different stacking aren't told apart. Wavenumbers are with the slab held still, so by the reduced mass the stretch of a bond to one of its atoms is too low, by up to about half where that atom is much the lighter. The layer is held still too, so the stretch of a heavy atom's bond to one of its light atoms can be several times too low. The layer's copies are spectators, and whatever the equation names is added to them. Every structure has that same count, which stay whole on the slab but are arranged anew, and its energy is taken against the layer alone, as its own search arranged it, which needn't be the lowest way. What is added can squeeze the spectators into the rest of a small cell, which can cost more than on a wide face at this coverage. Only a metal atom that is added, bare or in a complex, may bond to spectators, and not if one of its ligands is their like. Any other bond to one counts as another species, and so as another step. Whether such a layer would form, or last at a process's temperature, isn't tested here. Each reactant and product is at its lowest found, in a cell of its own with the whole layer. But Cu(hfac)(cod)* was sought by landing the free molecule, so a lower form may lie behind a barrier. A path may pass through such a form, and the values still count from the given one.", "the_layer_alone_in_rev-vdW-DF2": {"copies_by_their_bonds": {"C to 1 Al; O to 1 Al; O to 2 Al": 1, "C to 1 Al; O to 2 Al (×2)": 1, "C to 1 Al (×2); C to 2 Al; O to 2 Al (×2)": 1}, "it_rebuilds_the_face": "It moves atoms of the slab by up to about 1.0 Å."}, "search": "The learned potential PET-MAD began 32 scans, tried tops in 64 further arrangements of the spectators, and refined the lowest. Another search began from a low pose of Cu(hfac)(cod)* that DFT had relaxed. DFT tried only the lowest few paths, and a lower one may exist. Moves between sites, of the spectators too, are taken to be faster than the step.", "known_errors": ["Against 15 barriers of small molecules on Ru, Rh, Ir and NiAl, derived from measurements (three are those of functionals that match molecular beams, one of them RPBE), the mean absolute error was 0.41 eV (46% of the mean size) in rev-vdW-DF2, 0.50 (55%) in r²SCAN+rVV10, 0.35 (39%) in optB88-vdW and 0.16 (18%) in RPBE. On average rev-vdW-DF2 put the 7 from the gas 0.56 eV (77%) too low, the 5 splittings on the surface 0.29 eV (31%) too low and the 3 recombinations 0.28 eV (22%) too high. In rev-vdW-DF2, 29 differences between them of over 0.2 eV (0.87 on average) were 58% off, and 86% had the right sign. So rev-vdW-DF2 missed our pass mark (0.2 eV and 25%, with differences under 50% off and 85% right in sign). RPBE met it. Trends between faces are barely tested. No measured case had a halogen, a precursor or a large ligand, or was on Mo or a silicide.", "In all 26 whole reactions that were checked against tabulated enthalpies (of metal halides, carbonyls and RuO₄), all four methods put the way from the gaseous precursor to the film too far uphill, by a mean 1.6 to 1.9 eV a molecule (47% to 57% of the mean size). Their spread doesn't show this error, and how it's shared among the steps is unknown.", "That check is of clean faces. Among spectators only two values were checked, water's binding among O on Ru and CO's barrier to burning among O on Rh (with 0.44 of a layer, against the measured 0.5), and the mean absolute error was 0.18 eV (20% of the mean size) in rev-vdW-DF2, 0.33 (37%) in r²SCAN+rVV10, 0.18 (21%) in optB88-vdW and 0.27 (30%) in RPBE. These are too few for a pass.", "A lower arrangement may exist. A fragment that is no step's reactant has seldom had such a start.", "Of 161 random states and tops on covered faces, a search twice as long from another seed found one lower by over 0.1 eV for 29 (18%), by 1.12 eV at most, and only a higher one for 25. It found one for 1 of the 2 that had none.", "In 14 random cases with no spin in the narrower cells, VASP's r²SCAN+rVV10 gave the saddles' heights over their two ends within 0.008 eV of this program's on average (1.0% of their mean size), and 0.04 eV at worst."], "outcome": "On the lowest proposed path DFT found no saddle, and its start relaxed straight to the products. The top is no stationary point: DFT relaxed it with its reacting coordinates held where PET-MAD's path was highest, and with springs on any other bond within the adsorbate that was about to part.", "top_above_the_reactants_eV": {"covered": {"r²SCAN+rVV10": -0.23, "optB88-vdW": 0.17, "RPBE": 0.61}}, "top_above_the_free_molecule_eV": {"covered": {"r²SCAN+rVV10": -3.14, "optB88-vdW": -2.87, "RPBE": 1.0, "signs": "differ, but only by RPBE's"}}, "entrance": "PET-MAD pressed the molecule through the layer onto the slab and lifted it off in several ways, and DFT relaxed only the highest point of the lowest one or two, with the height of its centre held and springs that keep its bonds from stretching far, which can raise it. A point whose layer then moved by over 0.8 Å is passed over, so the easiest way in may be lower. It lay 3.1 Å from the slab, and at -0.69 eV against the free molecule in rev-vdW-DF2. So no clear barrier over the gas was seen, but the potential may hide one further in. The layer moved by up to 0.4 Å in that relaxation, so a point further in may lie higher.", "rates": {"about": "By transition-state theory, at kT/h over the highest in free energy of the top and the two sides, with no tunnelling, diffusion or count of equivalent paths. Where two fragments meet, a constant is per site, and is to be multiplied by both coverages. The adsorbate's atoms vibrate harmonically on a rigid slab, with imaginary modes and those under 50 cm⁻¹ raised to that, which understates the entropy of what is loosely bound. They leave out the layer's own vibrations and the entropy of its arrangements. The products apart have no energy here, so no rise to them is counted.", "°C": [200, 300, 400], "forward": {"rev-vdW-DF2_zero_point_change_to_the_top_eV": 0.01, "rev-vdW-DF2_prefactor_over_the_top_at_300_°C_per_s": "1.2e+12", "log10_rate_constant_per_s": {"rev-vdW-DF2": [10.0, 10.4, 10.6], "r²SCAN+rVV10": [13.0, 13.1, 13.1], "optB88-vdW": [10.2, 10.5, 10.8], "RPBE": [5.5, 6.6, 7.5], "range": [7.5, 6.5, 5.6], "range_without_RPBE": [3.0, 2.7, 2.5]}}, "from_the_gas": {"about": "Of an ideal gas that is trapped at every collision, and then either leaves or takes this step, on 15 sites a nm². It assumes a free way to where the path begins, which may be a ready hole in the layer, so the real chance may be orders of magnitude lower.", "collisions_per_site_and_s_at_10_Pa": [4100.0, 3800.0, 3500.0], "log10_chance_per_collision_if_the_way_in_is_free": {"rev-vdW-DF2": [0.0, 0.0, 0.0], "r²SCAN+rVV10": [0.0, 0.0, 0.0], "optB88-vdW": [0.0, 0.0, 0.0], "RPBE": [-19.6, -17.5, -16.1], "range": [19.6, 17.5, 16.1], "range_without_RPBE": [0.0, 0.0, 0.0]}}}, "in_rev-vdW-DF2": {"apart": {"Cu(hfac)(cod)*": "Cu to 3 Al; O to 1 Al (×2); C to 1 Al"}, "along_the_path": {"top": {"eV_against_the_top_on_the_structures_mesh": 0.0, "parting_Cu1–O22_Å": 3.15, "bonded": "Cu to 3 Al and 1 Cu; O to 1 Al (×2); C to 1 Al; F to 1 Al"}, "after": {"eV_against_the_top_on_the_structures_mesh": -0.09, "parting_Cu1–O22_Å": 2.57, "bonded": "Cu to 4 Al and 1 Cu; O to 1 Al (×2); C to 1 Al; F to 1 Al"}}, "at_the_top": {"bonds_to_the_slab_Å": {"Cu1–Al(s)": [2.42, 2.47, 3.0], "Cu1–Cu(s)": [2.52], "O22–Al(s)": [1.78], "C26–Al(s)": [2.09], "O27–Al(s)": [1.77], "F31–Al(s)": [2.1]}, "own_bonds_Å": {"Cu1–C2": 2.21, "Cu1–C4": 2.19, "C2–C4": 1.38, "C4–C6": 1.51, "C6–C9": 1.54, "C9–C12": 1.5, "C12–C14": 1.34, "C14–C16": 1.5, "C2–C19": 1.5, "C16–C19": 1.54, "O22–C23": 1.33, "C23–C24": 1.35, "C24–C26": 1.49, "C26–O27": 1.43, "C26–C28": 1.51, "C28–F29": 1.34, "C28–F30": 1.35, "C28–F31": 1.43, "C23–C32": 1.51, "C32–F33": 1.35, "C32–F34": 1.36, "C32–F35": 1.37}, "bader_charge_e": -2.61, "bader_charges_e": {"Cu1": -0.24, "C2": -0.1, "C4": -0.11, "C6": 0.05, "C9": 0.06, "C12": -0.04, "C14": -0.04, "C16": 0.05, "C19": 0.06, "O22": -1.36, "C23": 0.62, "C24": -0.05, "C26": 0.01, "O27": -1.31, "C28": 1.63, "F29": -0.62, "F30": -0.64, "F31": -0.7, "C32": 1.7, "F33": -0.63, "F34": -0.62, "F35": -0.64}, "work_function_eV": {"the_layer_alone": 5.11, "with_it": 4.69}, "wavenumbers_cm-1": "42 47 51 68 71 74 80 82 90 97 111 118 124 136 145 154 156 171 194 199 236 242 261 269 286 304 309 326 348 355 363 374 462 475 479 494 498 506 540 599 615 641 664 668 677 705 728 741 777 808 812 819 836 873 884 900 907 955 967 981 985 998 1005 1024 1058 1072 1086 1109 1115 1139 1142 1182 1189 1197 1219 1258 1259 1265 1296 1311 1335 1345 1363 1389 1394 1405 1421 1431 1477 1545 1645 1671 2909 2968 2977 2980 2994 3001 3014 3029 3042 3052 3063 3105 3108", "to_the_nearest_spectators_Å": ["H5–F(l) 2.18", "F35–F(l) 2.57", "F29–F(l) 2.72"], "structure_Å": "Cu1 0.00 0.00 0.67; C2 -0.73 -0.06 2.76; H3 -1.73 -0.46 2.59; C4 0.31 -0.95 2.62; H5 0.00 -1.96 2.32; C6 1.74 -0.85 3.10; H7 2.02 -1.85 3.45; H8 2.41 -0.63 2.25; C9 2.06 0.16 4.21; H10 3.13 0.03 4.44; H11 1.97 1.19 3.85; C12 1.26 -0.07 5.47; H13 1.76 -0.70 6.22; C14 0.03 0.36 5.76; H15 -0.37 0.08 6.74; C16 -0.91 1.21 4.95; H17 -1.93 0.83 5.13; H18 -0.90 2.24 5.34; C19 -0.66 1.28 3.42; H20 -1.42 1.94 2.98; H21 0.30 1.77 3.22; O22 0.66 3.04 1.20; C23 1.59 3.65 1.93; C24 2.92 3.43 1.90; H25 3.55 4.06 2.54; C26 3.61 2.42 1.06; O27 2.91 1.19 0.91; C28 4.91 2.14 1.77; F29 4.77 1.67 3.02; F30 5.75 3.19 1.82; F31 5.63 1.10 1.10; C32 1.02 4.70 2.85; F33 1.97 5.36 3.56; F34 0.12 4.21 3.73; F35 0.35 5.63 2.10; Cu(s) 0.52 0.62 -1.72; Al(s) 2.70 0.29 -0.60; Al(s) 0.76 -1.79 -0.85; Al(s) -1.82 0.87 -0.68; Al(s) 0.33 2.91 -0.55; Al(s) 3.74 3.26 -0.85; Al(s) 6.06 0.96 -0.95; F(l) 1.01 -3.87 1.99; F(l) -2.16 5.52 2.61; F(l) 5.20 -1.00 2.84"}}, "notes": ["On the clean face's lowest proposed path DFT found no saddle, as it only falls towards the products, so there is no top to compare.", "Cu(hfac)(cod)* is bound differently on the clean face (Cu to 1 Al; O to 1 Al; C to 1 Al; O to 2 Al), so the two faces' values are of unlike states.", "Where a top lies below the reactants or the products, the barrier is only the rise to the higher of those.", "In RPBE the reactant lies above the free molecule at this structure, so barriers and rates from that state mean little there."], "doubts": ["Some of these results are doubtful; see the notes after them."], "notes_on_the_results": {"doubts": ["Cu(hfac)(cod)*, with the layer, moves an atom of the slab by about 0.82 Å, so it doesn't simply lie on the face as that was cut.", "In rev-vdW-DF2 1 of 7 starts of Cu(hfac)(cod)* didn't stay as they were. The lowest of those became Cu(cod)* + hfac*, 0.78 eV above the given state, which may be short-lived.", "On PET-MAD 18 of 112 starts of Cu(hfac)(cod)* broke up, so it may split where it reaches the slab, as most of those starts put it in a ready hole in the layer. Its state is only the lowest that stayed whole.", "In rev-vdW-DF2 4 of 5 starts of Cu(hfac)(cod)* on the clean face didn't stay as they were. The lowest of those became Cu(cod)* + hfac*, 0.62 eV below the given state, which may be short-lived.", "On PET-MAD 19 of 112 starts of Cu(hfac)(cod)* on the clean face broke up, so it may split as it lands. Its state is only the lowest that stayed whole.", "Another path has a saddle in rev-vdW-DF2, at +0.91 eV from this top."]}, "run_times": ["a search for a fragment's layers with the learned potential PET-MAD (208 atoms): 3,384 s on 16 vCPUs (AMD EPYC).", "anneals by molecular dynamics, and relaxations with a learned potential, and not DFT (152 atoms): 115 s on one shared H100.", "relaxations with a learned potential, and not DFT (152 atoms): 2 s on one shared H100.", "rev-vdW-DF2 relaxation of a slab in our DFT code, 5 runs (152 atoms): 135 to 290 s each on 16 vCPUs (AMD EPYC).", "rev-vdW-DF2 single point on a slab in our DFT code, with a search for lower electronic states, 2 runs (152 atoms): 69 to 231 s each on 16 vCPUs (AMD EPYC).", "a search for a fragment's poses with the learned potential PET-MAD (145 atoms): 3,083 s on 16 vCPUs (AMD EPYC).", "a search for a step's saddles with the learned potential PET-MAD, 3 runs (145 to 187 atoms): 1,755 to 3,705 s each on 16 vCPUs (AMD EPYC).", "a search for a fragment's poses among spectators with the learned potential PET-MAD (187 atoms): 4,496 s on 16 vCPUs (AMD EPYC).", "rev-vdW-DF2 search for a saddle and its ends in our DFT code, with the learned potential PET-MAD choosing the steps, 2 runs (187 atoms): 1,405 to 1,974 s each on 16 vCPUs (AMD EPYC, Intel Xeon).", "a run of our DFT code that needed more memory, 2 runs (152 to 187 atoms): 260 to 393 s each on 16 vCPUs (AMD EPYC).", "rev-vdW-DF2 single point on a slab in our DFT code, with a search for lower electronic states, 2 runs (152 to 187 atoms): 236 to 265 s each on 32 vCPUs (AMD EPYC).", "r²SCAN+rVV10 single point on a slab in our DFT code, with a search for lower electronic states, 2 runs (152 to 187 atoms): 349 to 482 s each on 16 vCPUs (AMD EPYC, Intel Xeon).", "optB88-vdW single point on a slab in our DFT code, with a search for lower electronic states, 2 runs (152 to 187 atoms): 121 to 148 s each on 16 vCPUs (AMD EPYC).", "RPBE single point on a slab in our DFT code, with a search for lower electronic states, 2 runs (152 to 187 atoms): 83 to 155 s each on 16 vCPUs (AMD EPYC, Intel Xeon).", "rev-vdW-DF2 force constants of an adsorbate by finite differences in our DFT code, 6 runs (187 atoms): 917 to 1,809 s each on 16 vCPUs (AMD EPYC, Intel Xeon)."]}